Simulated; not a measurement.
{"formula": "LiAmO2", "space_group": "Pnma", "property": "band gap", "method": {"name": "HSE06, without phonons or spin–orbit coupling", "program": "our DFT code", "known_error": "We have no test on such magnets, and in our tests on four magnetic dioxides of actinides HSE06 missed the measured gap by 0.3 eV on average."}, "notes": ["The least direct gap is taken within one spin.", "With americium this gap may depend on the code: in our one test, of its diiodide, VASP's was 0.4 eV narrower than our DFT code's.", "HSE06 with spin–orbit coupling isn't set up here for magnets.", "Spin–orbit coupling, which is left out, splits a partly filled f shell, and may change this gap markedly.", "Coordinates of k are in the reciprocal axes of the conventional cell.", "The remaining notes are on the crystal's structure and ground state.", "Nearly all the compounds of Am from which the hull is built are copies of like elements' compounds, so a missing competing phase is likelier than usual.", "A partly filled 5f shell has several states in r²SCAN, and a calculation can end in one that is up to 0.1 eV per atom above the lowest, with another gap and another ranking of the magnetic orders. In our tests against measurement, r²SCAN bound trivalent americium too weakly, by about 0.8 eV for each Am atom, and tetravalent by 0.4. So it can make americium divalent where it really isn't.", "The ground state's moments on americium are the spins alone, without the orbital moments that spin–orbit coupling brings. In trivalent americium, the usual kind, the orbital moment cancels the spin, so americium may really have no moment.", "r²SCAN can give a metal moments that are too large, or that the real one lacks, and can choose the wrong order."], "caution": "The crystal's structure or ground state is in some doubt; see the notes after the results.", "structure": {"cell": {"a": 11.488, "b": 3.506, "c": 5.383}, "sites": [["Li", "4c", 0.064, 0.25, 0.0972], ["Am", "4c", 0.3599, 0.25, 0.0513], ["O", "4c", 0.03, 0.25, 0.7513], ["O", "4c", 0.1972, 0.25, 0.3049]], "relaxed_in": "r²SCAN", "starting_structure": "a guess, made by putting other elements into another crystal's structure, with its cell estimated from like compounds, by learned potentials and a fit to DFT's volumes"}, "values": {"band_gap_eV": 2.23, "gap_type": "indirect", "valence_top_at": "Γ", "conduction_bottom_at": "zone-boundary point k = (0, 0.5, 0)", "least_direct_gap_eV": 2.63, "least_direct_gap_at": "Γ", "band_gap_with_spin_orbit_eV": null}, "ground_state": {"method": "r²SCAN", "program": "our DFT code", "energy_above_hull_meV_per_atom": 43, "band_gap_eV": 0.0, "band_gap_with_spin_orbit_eV": 0.0, "magnetic_order": "ferromagnetic"}, "notes_on_the_results": {"notes": ["Both edges belong to the majority spin.", "The structure was relaxed as a metal's, since r²SCAN leaves it no gap.", "The remaining notes are on the crystal's structure and ground state.", "Another structure of this formula, one built by analogy with a form of LiNdO₂, in space group P2_1/c, lies 17 meV per atom below the crystal.", "r²SCAN puts the filled 5f levels of americium too high and the empty ones too low, which can close a gap, and then makes its magnetic order unreliable. Such salts are usually insulators, so the real crystal may well have a gap.", "Spin–orbit coupling takes the ground state's density of states at the Fermi level from 0.27 to 0.54 per eV per atom. So large a change may come from a sharp peak, and is then unreliable."]}, "run_times": {"this_property": ["Our DFT code, HSE06 single point with band energies, 2 runs (16 atoms, 72 k-points, bands at 5 k-points, spin-polarised): 16 to 19 min each on 16 vCPUs (Intel Xeon).", "Our DFT code, PBEsol+U single point, 2 runs (16 atoms, 18 k-points, spin-polarised): 14 to 90 s each on 4 vCPUs (Intel Xeon).", "Our DFT code, PBEsol+U search for the lowest filling of the orbitals (16 atoms, 18 k-points, spin-polarised, light settings): 2.8 min on 4 vCPUs (Intel Xeon).", "Together these used 9.7 vCPU-hours."]}}